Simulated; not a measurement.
{"formula": "Sr3Fe2OsO9", "space_group": "P-3m1", "property": "plasma frequency and Fermi velocity", "method": {"name": "r²SCAN+U (U = 2.5 eV on Fe)", "program": "The DFT code and BoltzTraP2 26.3.1", "known_error": "In our tests on 28 metals, its plasma frequencies missed the measured ones by 13% in the median and were mostly too high, most of all in the magnets Fe and FeSn, at 1.7 and 2.6 times the measured."}, "notes": ["BoltzTraP2 interpolated the bands from 449 irreducible k-points. The sums over the Fermi surface are at 300 K, without spin–orbit coupling. The plasma frequency is Drude's, unscreened. All electrons are taken to have one mean free path λ, which isn't calculated. Correlations that make electrons heavier are left out.", "These figures depend on the U, and this method can leave a real Mott insulator metallic.", "These are the figures of the magnetic order that is given, and can change much with that order.", "The remaining notes are on the crystal's structure and ground state.", "The magnetic orders were compared without spin–orbit coupling, which is strong on Os, and can change which is lowest.", "r²SCAN+U can choose the wrong magnetic order, or give one to a crystal that really has none."], "caution": "Some of these results are doubtful; see the notes after them.", "structure": {"cell": {"a": 5.562, "c": 6.844}, "sites": [["Sr", "1a", 0, 0, 0], ["Sr", "2d", "1/3", "2/3", 0.3201], ["Fe", "2d", "1/3", "2/3", 0.8459], ["Os", "1b", 0, 0, 0.5], ["O", "3e", 0.5, 0, 0], ["O", "6i", 0.1627, 0.8373, 0.6599]], "relaxed_in": "r²SCAN+U (U = 2.5 eV on Fe)", "starting_structure": "a calculated one from the Alexandria database"}, "values": {"plasma_frequency_eV": 1.33, "rms_fermi_velocity_1e5_m_per_s": 1.66, "resistivity_times_mean_free_path_1e-16_ohm_m2": 48.3, "lowest_plasma_frequency_eV": 0.06, "highest_plasma_frequency_eV": 1.62, "resistivity_times_mean_free_path_along_best_axis_1e-16_ohm_m2": 32.2, "resistivity_times_mean_free_path_along_worst_axis_1e-16_ohm_m2": null}, "ground_state": {"method": "r²SCAN+U", "program": "dft", "energy_above_hull_meV_per_atom": 0, "magnetic_order": "antiferromagnetic"}, "notes_on_the_results": {"notes": ["The plasma frequency is 1.62 eV in the ab plane and 0.06 along c, with a root mean square of 1.33. On their own k-mesh, these sums have 0.30 states per eV and atom at the Fermi level.", "The resistivity times λ is 32.2 × 10⁻¹⁶ Ω m² in the ab plane and 23000 along c, with a harmonic mean of 48.3. A product of over 999 isn't given as a value, since it is only rough, and the k-mesh's noise can make it far too low.", "A plasma frequency under 0.2 eV may be mostly the k-mesh's noise.", "The remaining notes are on the crystal's structure and ground state.", "The Os ions lie on a symmetry axis and, by a rough count from the net moment, may have their d level partly filled. Uniform strains that split it led to no clearly lower state, but no run started from a Jahn–Teller distortion that alternates from ion to ion. So r²SCAN+U could have missed a gap that needs such a distortion, or an order of the orbitals or charges.", "The ground state's Fermi level lies about 0.6 eV above a gap of about 0.4 eV, with 4 electrons between them for every 30 atoms, and about 0.2 eV below a gap of about 0.6 eV, with 2 holes between them for every 30 atoms.", "The crystal comes out as a metal with its U, which suits insulators: a U favours moments, and an order of charges or orbitals that would open a gap can be missed."]}, "run_times": {"this_property": ["r²SCAN+U single point with band energies, 7 runs (30 atoms, 243 k-points, spin-polarised): from 38 s (bands at 31 k-points) to 3.6 min (bands at 320 k-points) on 16 vCPUs, summing to 15 min.", "BoltzTraP2, band interpolation and Boltzmann transport, 4 runs (30 atoms, 6 bands): from 3 s (31 irreducible k-points) to 3 s (449 irreducible k-points) on 4 vCPUs (AMD EPYC), summing to 12 s.", "Together these used 4.0 vCPU-hours."]}}